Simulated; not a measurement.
{"series": "Capture at the levels of Rh_Ga in zinc-blende GaP", "what_changes": "the charge", "about": "These values are gathered from the members' own records, and the series may have further members that aren't given here. A pair of members is compared in the methods that have both. The methods disagree on it if two put it in opposite orders, each by more than any stated margin, and it's otherwise too close to tell if one is within that margin. Signs are counted likewise. A percentage is null where the mean size is within the margin. Agreement between methods doesn't show that they're right.", "quantities": [{"quantity": "the level above the valence band, in eV", "methods_and_checks": ["DFT, in supercells of 120 to 224 sites, with the screened hybrid HSE06, r²SCAN with 1/ε∞ of exact exchange (DD-r²SCAN), the middle-range hybrid HISS and plain r²SCAN. Each has its own band edges and its own curves, along the line between the two charges' minima. A small v is a vacancy. HSE06's levels passed their lab check, missing 55 measured ones, mostly in Si, Ge and GaN, by 0.13 eV on average (10% of the gap), while HISS's and r²SCAN's failed it. HSE06's differences within a host missed by 0.14 eV, nearly their own mean size, its only three in oxides were about 0.4 eV too shallow, and no gate oxide or silicon nitride was checked."], "members": [{"member": "(+2/+1)", "note": "It's outside the gap in r²SCAN.", "HSE06": 0.07, "DD-r²SCAN": 0.12, "HISS": 0.07, "r²SCAN": -0.01}, {"member": "(+1/0)", "note": "Its own record has further notes.", "HSE06": 0.49, "DD-r²SCAN": 0.59, "HISS": 0.58, "r²SCAN": 0.41}, {"member": "(0/-1)", "note": "Its own record has further notes.", "HSE06": 0.93, "DD-r²SCAN": 0.95, "HISS": 0.95}, {"member": "(-1/-2)", "HSE06": 1.79, "DD-r²SCAN": 1.83, "HISS": 2.06, "r²SCAN": 1.51}]}, {"quantity": "the mean of the two charges' relaxation energies, in eV", "methods_and_checks": ["DFT, in supercells of 120 to 224 sites, with the screened hybrid HSE06, r²SCAN with 1/ε∞ of exact exchange (DD-r²SCAN), the middle-range hybrid HISS and plain r²SCAN. Each has its own band edges and its own curves, along the line between the two charges' minima. A small v is a vacancy. These missed their lab check: 20 in HSE06, mostly in GaN, were too large by 0.17 eV on average (53% of their mean), as an offset and not a factor, though changes within a host were good to 28%."], "members": [{"member": "(+2/+1)", "HSE06": 0.19, "DD-r²SCAN": 0.18, "HISS": 0.22, "r²SCAN": 0.16}, {"member": "(+1/0)", "note": "Its own record has further notes.", "HSE06": 0.27, "DD-r²SCAN": 0.26, "HISS": 0.29, "r²SCAN": 0.24}, {"member": "(0/-1)", "note": "Its own record has further notes.", "HSE06": 0.18, "DD-r²SCAN": 0.17, "HISS": 0.22}, {"member": "(-1/-2)", "HSE06": 0.2, "DD-r²SCAN": 0.19, "HISS": 0.2, "r²SCAN": 0.18}]}, {"quantity": "the classical barrier to capturing an electron, in eV, where the level is in the gap and the curves give one under 2.5", "methods_and_checks": ["DFT, in supercells of 120 to 224 sites, with the screened hybrid HSE06, r²SCAN with 1/ε∞ of exact exchange (DD-r²SCAN), the middle-range hybrid HISS and plain r²SCAN. Each has its own band edges and its own curves, along the line between the two charges' minima. A small v is a vacancy. These missed their lab check: half of 16 in HSE06 were 0.12 to 2.3 eV where the measured activation energy is under 0.09, so a high one doesn't show that the real capture is slow."], "members": [{"member": "(+2/+1)", "note": "HSE06's is over 2.5."}, {"member": "(+1/0)", "note": "Its own record has further notes. HSE06's is not found, as the level stops moving."}, {"member": "(0/-1)", "note": "Its own record has further notes. HSE06's and DD-r²SCAN's rest on an extended curve."}, {"member": "(-1/-2)", "note": "HSE06's, DD-r²SCAN's, HISS's and r²SCAN's rest on an extended curve.", "r²SCAN": 0.04}]}, {"quantity": "the classical barrier to capturing a hole, in eV, where the level is in the gap and the curves give one under 2.5", "methods_and_checks": ["DFT, in supercells of 120 to 224 sites, with the screened hybrid HSE06, r²SCAN with 1/ε∞ of exact exchange (DD-r²SCAN), the middle-range hybrid HISS and plain r²SCAN. Each has its own band edges and its own curves, along the line between the two charges' minima. A small v is a vacancy. These missed their lab check: half of 16 in HSE06 were 0.12 to 2.3 eV where the measured activation energy is under 0.09, so a high one doesn't show that the real capture is slow."], "members": [{"member": "(+2/+1)", "HSE06": 0.02, "DD-r²SCAN": 0.0, "HISS": 0.03}, {"member": "(+1/0)", "note": "Its own record has further notes. HSE06's, DD-r²SCAN's and r²SCAN's rest on an extended curve.", "HSE06": 0.06, "HISS": 0.09, "r²SCAN": 0.04}, {"member": "(0/-1)", "note": "Its own record has further notes. HSE06's, DD-r²SCAN's, HISS's and r²SCAN's rest on an extended curve."}, {"member": "(-1/-2)", "note": "HSE06's is over 2.5."}]}]}